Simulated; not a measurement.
{"formula": "CsLiSeO3·2H2O", "space_group": "Cm", "property": "relaxed structure and formation energy", "method": {"name": "r²SCAN", "program": "dft", "known_error": "On oxides and halides in our tests, it missed measured formation enthalpies by 0.07 eV per atom and volumes by 1% on average. Its competing phases and elements may have used any of our builds. Put on one zero, their energies agreed within 0.13 meV per atom in nine of ten, but about one magnetic run in fifty ended in another state."}, "notes": ["A learned potential took the relaxation's first steps, and DFT finished it. No distortion of lower symmetry was looked for, except any that an order of spins or orbitals brings, so the crystal may be unstable against one.", "The hull is built from a list of measured and predicted phases of these elements, in the same method. Most of those were relaxed by a learned potential and then loosely by DFT, which in a few left the potential's cell as it was.", "The formation energy leaves out zero-point energy, which matters with so much hydrogen.", "A label such as H1 counts that element's sites, in the structure's order.", "Our list of phases has no other structure of this formula, so none was compared.", "The gap in r²SCAN is typically 20 to 30% too narrow, by our tests."], "values": {"formation_energy_eV_per_atom": -1.356, "energy_above_hull_meV_per_atom": 0, "cohesive_energy_eV_per_atom": 3.72, "band_gap_eV": 4.96, "gap_is_direct": false, "least_direct_gap_eV": 5.32, "density_g_per_cm3": 3.15, "volume_Å3_per_atom": 13.3, "magnetic_order": "none", "dimensions_of_bonding": 3, "is_polar": true, "nearest_neighbours_Å": {"H–O": 0.99, "Se–O": 1.7, "Li–O": 1.92, "Cs–O": 3.11}, "neighbours": {"Cs": "10 O at 3.11 to 3.58 Å, 1 Li at 3.71 Å and 4 Se (1 at 3.82, 1 at 4.00 and 2 at 4.02 Å) [2 more O at 4.01 Å]", "Li": "4 O (1 at 1.92, 2 at 1.95 and 1 at 2.00 Å) [LiO₄ tetrahedron, angles 106 to 113°]", "H1, H2 and H3": "1 O at 0.99 Å, facing 1 O at 1.71 to 1.74 Å (O–H···O 158 to 170°)", "Se": "3 O at 1.70 Å and 4 Cs (1 at 3.82, 1 at 4.00 and 2 at 4.02 Å)", "O1 and O2": "2 H at 0.99 Å (100 to 108° apart), 1 Li at 1.92 to 2.00 Å and 2 Cs at 3.33 to 3.52 Å", "O3": "1 Se at 1.70 Å and 2 Cs at 3.11 Å", "O4": "1 Se at 1.70 Å, 1 Li at 1.95 Å and 2 Cs at 3.22 and 3.58 Å"}, "lowest_mixture_of_other_formulas": [{"formula": "H2O", "space_group": "Cmc2_1", "share_of_atoms": 0.5, "formation_energy_eV_per_atom": -1.045, "structure_is_from": "the Materials Project"}, {"formula": "Cs2SeO3", "space_group": "Pnma", "share_of_atoms": 0.25, "formation_energy_eV_per_atom": -1.587, "structure_is_by_analogy": true}, {"formula": "Li2SeO3", "space_group": "C2/c", "share_of_atoms": 0.25, "formation_energy_eV_per_atom": -1.698, "structure_is_by_analogy": true}], "energy_above_that_mixture_meV_per_atom": -12}, "structure": {"cell": {"a": 12.145, "b": 5.839, "c": 4.677, "beta": 105.83}, "sites": [["Cs", "2a", 0, 0, 0], ["Li", "2a", 0.3129, 0, 0.3549], ["H", "2a", 0.5222, 0, 0.4288], ["H", "2a", 0.5226, 0, 0.7709], ["H", "4b", 0.2277, 0.1296, 0.7684], ["Se", "2a", 0.7316, 0, 0.2779], ["O", "2a", 0.2118, 0, 0.6275], ["O", "2a", 0.4729, 0, 0.5653], ["O", "2a", 0.5867, 0, 0.1444], ["O", "4b", 0.2726, 0.2722, 0.1065]], "relaxed_in": "r²SCAN", "before_relaxation": {"source": "a calculated one from the Open Quantum Materials Database", "space_group": "Cm", "cell": {"a": 12.047, "b": 5.813, "c": 4.549, "beta": 105.32}, "sites": [["Cs", "2a", 0, 0, 0], ["Li", "2a", 0.3128, 0, 0.3548], ["H", "2a", 0.5209, 0, 0.405], ["H", "2a", 0.5233, 0, 0.7655], ["H", "4b", 0.2276, 0.132, 0.7716], ["Se", "2a", 0.7317, 0, 0.2748], ["O", "2a", 0.2085, 0, 0.6235], ["O", "2a", 0.4719, 0, 0.5524], ["O", "2a", 0.5842, 0, 0.1298], ["O", "4b", 0.2757, 0.2704, 0.0963]]}}, "notes_on_the_results": {"notes": ["Through its 4 O, Li shares corners with 2 Se. Through its 3 O, Se shares corners with 2 Li. That count leaves out Cs.", "The formation energy is relative to bcc Cs, bcc Li, H₂ molecules, trigonal Se and O₂ molecules.", "No moments survive from a start with parallel spins.", "The band gap is indirect, from the zone-boundary point k = (1, 0, −0.5) to the zone-boundary point k = (0.5, 0.5, 0). The least direct gap lies at the zone-boundary point k = (0.5, 0.5, 0). Here k is in the reciprocal axes of the conventional cell."]}, "run_times": {"relaxation_and_ground_state": ["The learned potential PET-MAD, first guess at the structure, which DFT may not use (12 atoms): 14 s on 4 vCPUs (Intel Xeon).", "r²SCAN single point, 2 runs (12 atoms): 12 s (60 k-points, spin-polarised) and 18 s (240 k-points) on 4 vCPUs (AMD EPYC).", "r²SCAN relaxation (12 atoms, 60 k-points, 7 steps): 17 s on 4 vCPUs (AMD EPYC).", "r²SCAN single point with band energies (12 atoms, 60 k-points, bands at 135 k-points): 9 s on 16 vCPUs (Intel Xeon).", "r²SCAN single point with band energies (12 atoms, 60 k-points, bands at 41 k-points): 12 s on 4 vCPUs (AMD EPYC).", "Together these used 7.3 vCPU-minutes."]}}